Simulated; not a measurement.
{"material": "rutile TiO₂ with 1 Al for Ti and 1 interstitial H in 8 formula units, in the lowest arrangement found, as a (110) film at 0% biaxial strain", "wanted": "its permittivity, soft modes and gap, as a capacitor's dielectric", "series": ["rutile TiO₂ with 1 Al for Ti in 8 formula units, made neutral, in the lowest arrangement found, as a (110) film at 0% biaxial strain: what makes it neutral changes", "rutile TiO₂ with 1 Al for Ti and 1 interstitial H in 8 formula units, in the lowest arrangement found, as a (110) film under biaxial strain: the strain changes", "rutile TiO₂ with 1 Al for Ti and 1 interstitial H in 8 formula units, in the lowest arrangement found, as a (hkl) film at 0% biaxial strain: the film's plane changes"], "method": "Plane-wave PAW DFT in VASP 6.6.1 (a patched build, r10), at 0 K and without spin, in a neutral periodic cell, Ti₇AlHO₁₆. It has a cutoff of 600 eV, mostly the GW potentials, a correction for Pulay stress, and 16 k-points, moved a quarter of a step off Γ. The learned potential PET-MAD relaxed all 5 distinct arrangements of the added and missing atoms, and the film keeps the stress-free cell's. It then searched for distortions from 33 shaken starts, and PBEsol relaxed its lowest minimum. The arrangements had two searches, of which the second and longer favoured symmetric ones, and replaced the first only if PBEsol put it 3 meV per formula unit lower. Each functional relaxed the atoms and the lattice itself, and went on downhill wherever a vibration at Γ was unstable, alone or with a strain, whose stiffness was taken from the learned potential. So only distortions with this cell's period were tried. The film is a bulk cell with no surfaces, which can stretch and shear out of its plane. Its strain is counted from the stress-free cell's lattice in the same functional, with the shear that its dopants' order gives it, and is positive in tension. Force constants are by central differences: along all 72 directions in PBEsol, and along the soft and polar ones (14 in r²SCAN+rVV10 and 17 in the LDA) in the others, with PBEsol's between the rest. Optical permittivities and Born charges are by perturbation theory, which VASP doesn't have for meta-GGAs. So each permittivity that is labelled r²SCAN+rVV10 has that functional's structure and forces, but PBEsol's optical part and Born charges on that structure. For fields of 1 MV/cm, the atoms are relaxed at fixed strain under the field's forces on their zero-field Born charges, with the symmetry that the field leaves. Gaps are on a finer mesh through Γ. A hybrid's is for the r²SCAN+rVV10 structure, as PBEsol's gap there plus the hybrid's change from it on a coarse mesh. The dielectric-dependent hybrid is PBE0 with its share of exact exchange set to 1 over PBEsol's mean optical permittivity there.", "definitions": "Permittivities are relative and at fixed strain, for one domain with classical ions at 0 K, and have no part from moving walls, hopping defects or carriers. a, b and c are the conventional axes of the ideal rutile structure, as this cell deforms them. Where it shears them, values along a, b and c are along the three perpendicular directions that lie nearest to them. A mean is a third of the trace. A numerical range is for every force constant being 0.1 eV/Å² stiffer or softer, and a permittivity is given as over a value where a direction that carries a dipole is too flat to resolve. The permittivity between two fields is the change in electric displacement over the change in field, each applied to the relaxed cell. An axis's soft mode is the lowest transverse vibration that gives at least a tenth of the ions' permittivity along it, or else the one that gives most. Where several give about a tenth, a slight change in the forces can change which that is. Even with no strain, a film's plane can split equal vibrations, and so their share. A negative frequency is an imaginary one. A polar distortion is one that allows a polarisation which the ions on their ideal sites wouldn't, and may be only a dopant's off-centring. Shifts are from the nearest ideal sites, less the anions' mean shift. Their polarisation has no part from the electrons, and includes that of the atoms that move around a dopant or vacancy, which isn't ferroelectricity. Space groups hold within 0.012 Å, and coordinations are Hoppe's effective ones. A cell's framework is the bonds of the cations on Ti's sites, up to 1.3 times each one's mean length. The cell counts as its phase while it keeps most of the ideal framework's bonds, gains few others, and keeps roughly its shape, so it may be tilted, distorted, or rebuilt around a dopant.", "known_errors": ["Against measurements, where the first method is judged by marks that were set beforehand. In these checks alone, a cell with any polar distortion counts as having a 1/ε of 0, since none of the measured crystals is ferroelectric.", "1/ε of rutile, anatase, SnO₂ and GeO₂ at room temperature, in r²SCAN+rVV10, PBEsol and the LDA: 7 values are off by a mean 27%, 31% and 21%, or with signs −23%, −31% and −19% (mark 20%). That misses.", "1/ε of rutile, titanates and BaZrO₃ under 50 K, in r²SCAN+rVV10, PBEsol and the LDA: 6 values are off by a mean 32%, 49% and 31%, or with signs −27%, −49% and −2.7% (mark 20%). That misses.", "1/ε between undoped oxides or their axes, in r²SCAN+rVV10, PBEsol and the LDA: 20 changes are off by 23%, 24% and 26% of their mean size (mark 50%); the sign is right in 20, 20 and 20 of 20 (mark 80%). That passes. Scored again afterwards, with each polar cell's own permittivity: 20 changes are off by 24%, 26% and 26% of their mean size; the sign is right in 20, 19 and 20 of 20.", "1/ε with doping or alloying, in rutile, perovskites and MgO, where Al in rutile has only a sign, in r²SCAN+rVV10, PBEsol and the LDA: 7 changes are off by 132%, 122% and 136% of their mean size (mark 50%); the sign is right in 8, 5 and 7 of 10 (mark 80%). That misses. Scored again afterwards, with each polar cell's own permittivity: 7 changes are off by 62%, 72% and 63% of their mean size; the sign is right in 8, 6 and 7 of 10.", "Anatase's soft mode under strain, with no measurement on strained rutile, in r²SCAN+rVV10, PBEsol and the LDA: 3 changes are off by 113%, 121% and 62% of their mean size (mark 50%); the sign is right in 3, 3 and 3 of 3 (mark 100%). That misses.", "SrTiO₃'s permittivity between ±1 MV/cm at room temperature, from a fit that is probably extrapolated, and which of two directions in rutile a field lowers more, in r²SCAN+rVV10, PBEsol and the LDA: 1 value is off by 39%, 54% and 17%, or with signs 39%, 54% and 17% (mark 30%); the sign is right in 1, 1 and 1 of 1 (mark 100%). That misses.", "Undoped oxides' soft modes at room temperature, in r²SCAN+rVV10, PBEsol and the LDA: 11 values are off by a mean 17%, 27% and 15%, or with signs −14%, −27% and −9% (mark 15%). That misses.", "Lattice constants from rutile to RuO₂, IrO₂ and SnO₂, in r²SCAN+rVV10, PBEsol and the LDA: 6 changes are off by 10%, 17% and 16% of their mean size (mark 20%); the sign is right in 6, 6 and 6 of 6 (mark 100%). That passes.", "Undoped oxides' lattice constants at room temperature, in r²SCAN+rVV10, PBEsol and the LDA: 12 values are off by a mean 0.2%, 0.3% and 1.2%, or with signs −0.2%, −0.3% and −1.2% (mark 0.5%). That passes.", "Undoped oxides' optical permittivity, which for the first method is PBEsol's on its structure, in r²SCAN+rVV10, PBEsol and the LDA: 7 values are off by a mean 15%, 16% and 15%, or with signs 15%, 16% and 15% (mark 10%). That misses.", "Undoped oxides' gaps, mostly optical ones, in HSE06, the dielectric-dependent hybrid, r²SCAN+rVV10, PBEsol and the LDA: 18 values are off by a mean 8%, 6%, 29%, 42% and 40%, or with signs −2.6%, 3.0%, −29%, −42% and −40% (mark 10%); 11 changes are off by 38%, 20%, 38%, 48% and 43% of their mean size (mark 50%); the sign is right in 10, 11, 10, 9 and 10 of 11 (mark 80%). That passes.", "Undoped rutile TiO₂ is much too soft here. Its permittivity in r²SCAN+rVV10 is about 270 along a and 440 along c, against a measured 90 and 167 at room temperature, and 115 and 251 at 4 K (Samara and Peercy). So it probably turns polar too readily with strain or dopants. In PBEsol even the stress-free crystal distorts, by its vibration at (½, ½, ¼), which the real one doesn't.", "A ferroelectric cell's permittivity is that of one frozen domain. So a dopant or strain that makes it more polar can lower it here, and yet raise it at room temperature, by bringing the Curie point nearer. No such permittivity has a check against measurements.", "A finer k-mesh moved a soft mode's force constant by up to 0.1 eV/Å² in rutile, anatase and SrTiO₃, which is about 3% of a permittivity of 100, and 30% of one of 1,000. Equivalent axes can differ by as much. Four cases were repeated whole on finer meshes, which moved their gaps by under 1%.", "In the first 63 repeats in Quantum ESPRESSO, with other potentials, PBEsol's 1/ε differed by a median 3%. Soft crystals differed more: KTaO₃'s permittivity was about 330 here and 2,500 there, and BaO's 109 and 75.", "A doped cell is one arrangement, and not an average over them. So the arrangement, and the cell's shape, can decide the sign of a change, and of a trend with the share.", "The learned potential slightly favours polar forms. Of the first 135 cells that were searched again from another seed, two ended lower, by 1 and 4 meV per formula unit. "], "doubts": ["Some of these results are doubtful; see the notes after them."], "static_permittivity_normal_to_the_film": {"r²SCAN+rVV10": 90.8, "PBEsol": 96.4, "LDA": 155}, "static_permittivity_along_a_b_c": {"r²SCAN+rVV10": [88.9, 77.3, 126], "PBEsol": [97.0, 85.1, 178], "LDA": [131, 100, 123]}, "mean_static_permittivity": {"r²SCAN+rVV10": 97.3, "PBEsol": 120, "LDA": 118}, "principal_static_permittivities": {"r²SCAN+rVV10": [71.4, 89.0, 131], "PBEsol": [80.0, 95.4, 185], "LDA": [73.1, 122, 160]}, "optical_permittivity_along_a_b_c": {"PBEsol on the r²SCAN+rVV10 structure": [6.5, 6.41, 7.49], "PBEsol": [6.45, 6.37, 7.46], "LDA": [6.62, 6.52, 7.57]}, "normal to the film": {"static_permittivity's_numerical_range": {"r²SCAN+rVV10": [87.3, 94.8], "PBEsol": [92.4, 101], "LDA": [136, 185]}, "permittivity_between_fields_of_±1_MV_per_cm": {"r²SCAN+rVV10": 137, "PBEsol": 151, "LDA": 117}, "polarisation_gained_in_each_field_uC_per_cm2": {"r²SCAN+rVV10": [17.44, 6.59], "PBEsol": [19.76, 6.89], "LDA": [11.76, 8.7]}, "energy_stored_in_each_field_J_per_cm3": {"r²SCAN+rVV10": [7.9, 3.11], "PBEsol": [6.97, 3.25], "LDA": [5.15, 3.79]}}, "soft_mode_along_a_b_c_per_cm": {"r²SCAN+rVV10": [102, 127, 109], "PBEsol": [98, 74, 94], "LDA": [48, 48, 110]}, "its_share_of_the_ions'_permittivity": {"r²SCAN+rVV10": [0.23, 0.16, 0.25], "PBEsol": [0.31, 0.11, 0.63], "LDA": [0.35, 0.32, 0.2]}, "the_cell's_lowest_and_highest_optical_vibration_per_cm": {"PBEsol": [68, 3246]}, "gap_eV": {"r²SCAN+rVV10": 2.51, "PBEsol": 2.15, "LDA": 2.15, "HSE06": 3.72, "dielectric-dependent hybrid": 3.49}, "dielectric-dependent_hybrid's_share_of_exact_exchange": 0.147, "space_group": {"r²SCAN+rVV10": "P1, whose arrangement is itself polar", "PBEsol": "P1, whose arrangement is itself polar", "LDA": "P1, whose arrangement is itself polar"}, "a_b_c_A": {"r²SCAN+rVV10": [4.637, 4.521, 2.942], "PBEsol": [4.648, 4.526, 2.935], "LDA": [4.615, 4.464, 2.913]}, "angles_deg": {"r²SCAN+rVV10": [89.9, 90.0, 89.2], "PBEsol": [89.8, 89.9, 89.2], "LDA": [89.9, 90.0, 89.3]}, "volume_per_formula_unit_A3": {"r²SCAN+rVV10": 30.84, "PBEsol": 30.87, "LDA": 30.01}, "mean_polar_shift_of_Ti_along_a_b_c_A": {"r²SCAN+rVV10": [-0.003, -0.041, -0.048], "PBEsol": [-0.004, -0.046, -0.053], "LDA": [0.008, -0.029, -0.046]}, "polarisation_of_the_ions'_shifts_by_formal_charges_uC_per_cm2": {"r²SCAN+rVV10": 10.6, "PBEsol": 11.9, "LDA": 8.9}, "as_a_film": {"normal_along_a_b_c": [0.7, 0.72, 0.0], "mean_stress_in_the_plane_GPa": {"r²SCAN+rVV10": 0.0, "PBEsol": 0.0, "LDA": 0.0}, "energy_over_the_stress-free_cell_meV_per_formula_unit": {"r²SCAN+rVV10": 0.0, "PBEsol": 0.0, "LDA": 0.0}}, "what_explains_them_in_r²SCAN+rVV10": {"by_element": {"Al": {"mean_bond_A": 1.916, "shortest_bond_A": 1.888, "coordination": 6.0, "largest_shift_A": 0.02, "mean_PBEsol_born_charge_along_a_b_c_e": [3.53, 3.59, 3.88]}, "Ti": {"mean_bond_A": 1.945, "shortest_bond_A": 1.828, "coordination": 5.7, "largest_shift_A": 0.23, "mean_PBEsol_born_charge_along_a_b_c_e": [5.89, 5.72, 6.93]}, "O": {"largest_shift_A": 0.22, "mean_PBEsol_born_charge_along_a_b_c_e": [-2.84, -2.77, -3.3]}, "H": {"mean_bond_A": 0.98, "shortest_bond_A": 0.98, "coordination": 1.0, "largest_shift_A": 0.22, "mean_PBEsol_born_charge_along_a_b_c_e": [0.59, 0.76, 0.46]}}, "framework's_bonds": {"ideal": 48, "lost": 0, "new": 0}, "valence_edge": {"over_the_mean_potential_at_the_oxygen_cores_eV": 122.65, "elements'_shares": {"O": 0.97}}, "conduction_edge": {"over_the_mean_potential_at_the_oxygen_cores_eV": 125.16, "elements'_shares": {"Ti": 0.94, "O": 0.06}}}, "changes": {"from": "rutile TiO₂ with 1 Al for Ti and 1 interstitial H in 8 formula units, in the lowest arrangement found, stress-free", "1000 over the mean static permittivity": {"r²SCAN+rVV10": 0.0, "PBEsol": 0.0, "LDA": 0.0, "methods_agree_on_the_sign": "too close to tell"}, "the gap, in eV": {"r²SCAN+rVV10": 0.0, "PBEsol": 0.0, "LDA": 0.0, "HSE06": 0.0, "dielectric-dependent hybrid": 0.0, "methods_agree_on_the_sign": "too close to tell"}}, "r²SCAN+rVV10_structure": {"cell_A": [[4.669, 4.552, 0.007], [4.606, -4.489, -0.004], [-4.639, -0.038, -5.886]], "fractional_positions": {"Al": "0.3725 0.8718 0.7452", "Ti": "0.1228 0.6451 0.2683; 0.8829 0.3918 0.7643; 0.2411 0.2570 0.5034; 0.6215 0.1320 0.2673; 0.0321 0.0149 0.9994; 0.7378 0.7533 0.4990; 0.4865 0.4839 0.9928", "O": "0.3861 0.1731 0.7492; 0.3640 0.5712 0.7480; 0.0580 0.7636 0.5050; 0.4473 0.7439 0.5040; 0.1148 0.3227 0.2476; 0.1348 0.9311 0.2454; 0.1959 0.4894 0.0002; 0.8649 0.0739 0.7490; 0.8890 0.6814 0.7500; 0.5535 0.2607 0.5005; 0.9438 0.2404 0.4982; 0.6364 0.4248 0.2473; 0.3107 0.0084 0.9915; 0.6945 0.9617 0.9871; 0.6144 0.8202 0.2477; 0.8025 0.5219 0.0002", "H": "0.7199 0.8119 0.9894"}}, "notes_on_the_results": {"doubts": ["In r²SCAN+rVV10 and PBEsol a field of 1 MV/cm seems to switch the cell to another polarisation or form, which may even lie slightly lower, so the permittivity between the fields includes that jump, and may not be reversible.", "In r²SCAN+rVV10, PBEsol and the LDA the cell is polar, so its permittivity may be a frozen ferroelectric's, and far from that at room temperature."]}, "run_times": ["a search with the learned potential PET-MAD, 2 runs (25 atoms): 80 to 136 s each on 16 vCPUs (AMD EPYC).", "a search with the learned potential PET-MAD (25 atoms): 141 s on 32 vCPUs (AMD EPYC).", "PBEsol relaxation in VASP, 8 runs (25 atoms): 232 to 385 s each on 16 vCPUs (AMD EPYC, Intel Xeon).", "PBEsol forces on displaced atoms in VASP, 24 runs (25 atoms): 668 to 1,356 s each on 16 vCPUs (AMD EPYC, Intel Xeon).", "r²SCAN+rVV10 relaxation in VASP, 2 runs (25 atoms): 1,135 to 1,284 s each on 16 vCPUs (AMD EPYC).", "PBEsol permittivity and Born charges by perturbation theory in VASP, 3 runs (25 atoms): 965 to 1,189 s each on 16 vCPUs (AMD EPYC, Intel Xeon).", "r²SCAN+rVV10 forces on displaced atoms in VASP, 16 runs (25 atoms): 621 to 888 s each on 16 vCPUs (AMD EPYC, Intel Xeon).", "r²SCAN+rVV10 relaxation under constant forces in VASP, 5 runs (25 atoms): 1,079 to 1,515 s each on 16 vCPUs (AMD EPYC, Intel Xeon).", "r²SCAN+rVV10 levels on a fine mesh in VASP (25 atoms): 378 s on 16 vCPUs (AMD EPYC).", "PBEsol relaxation under constant forces in VASP, 2 runs (25 atoms): 475 to 689 s each on 16 vCPUs (AMD EPYC).", "PBEsol levels on a fine mesh in VASP, 3 runs (25 atoms): 139 to 297 s each on 16 vCPUs (AMD EPYC, Intel Xeon).", "LDA relaxation in VASP, 2 runs (25 atoms): 342 to 602 s each on 16 vCPUs (AMD EPYC, Intel Xeon).", "LDA forces on displaced atoms in VASP, 8 runs (25 atoms): 427 to 692 s each on 16 vCPUs (AMD EPYC, Intel Xeon).", "LDA permittivity and Born charges by perturbation theory in VASP (25 atoms): 1,105 s on 16 vCPUs (AMD EPYC).", "LDA relaxation under constant forces in VASP, 2 runs (25 atoms): 396 to 428 s each on 16 vCPUs (AMD EPYC).", "LDA levels on a fine mesh in VASP (25 atoms): 226 s on 16 vCPUs (AMD EPYC).", "HSE06 single point in VASP, 2 runs (25 atoms): 491 to 612 s each on 32 vCPUs (AMD EPYC, Intel Xeon).", "dielectric-dependent hybrid single point in VASP (25 atoms): 612 s on 32 vCPUs (AMD EPYC)."]}